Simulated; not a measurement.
{"formula": "La2Si2O7", "space_group": "P1", "property": "point defect", "of": {"defect": "Cl on O's site", "site": ["O", "1a", 0.6385, 0.0407, 0.01]}, "method": {"name": "DD-RSH-CAM supercell at one k-point, with the atoms held where r²SCAN left them after a search in PBEsol, and corrected for its size", "program": "VASP 6.6.1, with our DFT code for the band gap and the permittivities, and pydefect 0.10.1 for the correction", "known_error": "Seventeen donors' levels were 0.19 eV from measured ones on average, but the six deeper than 0.1 eV were 0.4 off and the worst 1.7."}, "notes": ["Charges from +1 to −3 were calculated, in a supercell of 66 atoms whose images lie 9.6 Å apart. There, at one mean-value k-point, away from Γ, VASP relaxed 19 defect structures with PBEsol, and then, with r²SCAN, the best at each charge that the defect held. A relaxation stops, often at its first step in the second functional, once it is predicted to gain under 4 meV more in the first or 8 meV in the second, and that gain is counted. One that runs out of steps may have up to 50 meV left. The size correction (after Kumagai and Oba) uses a static permittivity of 11.5 to 14.9 by axis. Of three sites it is on the one that is lowest at a charge of +1, by 0.97 and 1.25 eV in PBEsol. Its other charges were started only there, and on another site its levels may differ. Of the 14 sites that O has, only three were calculated.", "VASP then ran DD-RSH-CAM on four of the defect's structures and on the perfect cell, with the atoms held. Those are the states that were stable in r²SCAN or might become so, and the hybrid hasn't tested any other charge. The valence-band top is the perfect cell's highest level, moved by r²SCAN's step from its k-point to the true top, and the gap of 7.9 eV is DD-RSH-CAM's by our DFT code. DD-RSH-CAM's share of exact exchange falls from 100% at short range to 29% at long range, which is the inverse of the crystal's electronic permittivity, and is half way between at 0.3 Å.", "Only the nearest neighbours are listed, so longer bonds may be left out.", "In our tests on nine oxides of Zn, Cd or main-group metals, DD-RSH-CAM's gap was always wider than the measured one, by 0.7 eV on average. So this gap may be too wide, and levels may lie nearer one edge or both than is given.", "The remaining notes are on the crystal's structure and ground state.", "The gap in r²SCAN is typically 20 to 30% too narrow, by our tests."], "caution": "Some of these results are doubtful; see the notes after them.", "structure": {"cell": {"a": 6.768, "b": 6.952, "c": 6.988, "alpha": 63.68, "beta": 88.03, "gamma": 88.82}, "sites": [["La", "1a", 0, 0, 0], ["La", "1a", 0.0624, 0.5271, 0.481], ["La", "1a", 0.3081, 0.003, 0.4921], ["La", "1a", 0.5745, 0.4412, 0.8538], ["Si", "1a", 0.1111, 0.4818, 0.9661], ["Si", "1a", 0.4614, 0.8725, 0.0539], ["Si", "1a", 0.5766, 0.4371, 0.3561], ["Si", "1a", 0.8082, 0.0183, 0.497], ["O", "1a", 0.0267, 0.6077, 0.0987], ["O", "1a", 0.2397, 0.6227, 0.7421], ["O", "1a", 0.2565, 0.2794, 0.0967], ["O", "1a", 0.3138, 0.9631, 0.857], ["O", "1a", 0.3205, 0.8202, 0.2652], ["O", "1a", 0.3667, 0.3552, 0.4779], ["O", "1a", 0.5556, 0.6257, 0.107], ["O", "1a", 0.6385, 0.0407, 0.01], ["O", "1a", 0.6437, 0.8488, 0.6441], ["O", "1a", 0.6755, 0.2317, 0.3233], ["O", "1a", 0.7085, 0.5079, 0.4982], ["O", "1a", 0.9316, 0.3906, 0.874], ["O", "1a", 0.9541, 0.9165, 0.3747], ["O", "1a", 0.9636, 0.1155, 0.6073]], "relaxed_in": "r²SCAN", "starting_structure": "a guess, made by putting other elements into another crystal's structure, and relaxing or resizing it with learned potentials"}, "values": {"host_band_gap_eV": 7.87, "stable_charges": null, "transition_levels": [{"charges": "+1/-1", "above_valence_band_eV": null, "below_conduction_band_eV": null}]}, "ground_state": {"method": "r²SCAN", "program": "our DFT code", "energy_above_hull_meV_per_atom": 18, "magnetic_order": "none"}, "notes_on_the_results": {"notes": ["The study in r²SCAN has these doubts. At a charge of 0 the electron settles on La, whose empty 4f levels r²SCAN puts too low, so that charge's energy and levels aren't settled. Whether a charge more negative than 0 is stable isn't known, since that turns on an energy that this method can't give. The hybrid ran only on its structures, so a level beside a charge of 0 isn't settled here either.", "As the Fermi level rises through the gap, the defect's charge seems to go from +1 to −1. (+1/−1) isn't settled, and came out 6.74 eV above the valence-band top and 1.13 eV below the conduction-band bottom. It takes more than one electron at once (negative U), and there the charge 0 lies 0.51 eV higher.", "Counting from the valence-band top, the study from r²SCAN's energies, in HSE06's gap of 6.2 eV, has (+1/0) at 5.03 eV; (0/−1) unsettled at 5.73 eV. That puts (+1/0) 1.13 eV below HSE06's conduction-band bottom. That study's energy at a charge of 0 isn't plain r²SCAN's, whose self-interaction tends to spread a carrier. The trapped electron's energy is taken from its orbital, as calculated in the same structure without that carrier. Not all of that study's levels are settled.", "At a charge of +1, it has 1 Si at 2.07 Å and 2 La at 2.81 to 2.90 Å, where O had 1 Si at 1.62 Å and 2 La at 2.46 to 2.53 Å. At a charge of −1, it has 3 Si at 2.60 to 3.00 Å, 7 O at 2.65 to 3.03 Å and 4 La at 2.72 to 3.60 Å, where O had 1 Si at 1.62 Å, 2 La at 2.46 to 2.53 Å and 2 O at 2.64 to 2.96 Å, and lies 1.4 Å off the site.", "With self-interaction taken out, the study in r²SCAN traps an electron 1.13 eV from the conduction-band bottom, at a charge of 0. Methods can differ by half an eV or more on such a carrier, even on one structure.", "Much of the conduction-band bottom lies on La, whose 4f levels r²SCAN misplaces, so the defect's levels are less sure than usual.", "The remaining notes are on the crystal's structure and ground state.", "The crystal lies 18 meV per atom above another structure of this formula, in space group P4_1."]}, "run_times": {"this_property": ["Our DFT code, r²SCAN DFPT permittivity and Born charges with their ground state (22 atoms, 36 k-points, further k-points of its own for the field's response): 20 s on 16 vCPUs (AMD EPYC).", "Our DFT code, RPA@r²SCAN dielectric matrix at one q-point with its ground state (22 atoms, 4 k-points, 1,229 empty bands, 150 eV screening cutoff): 1.7 min on 16 vCPUs (Intel Xeon).", "Our DFT code, DD-RSH-CAM single point (22 atoms, 3×3×3 k-mesh): 2.9 min on 16 vCPUs (Intel Xeon).", "Our DFT code, DD-RSH-CAM's screened stand-in single point with band energies (22 atoms, 3×3×3 k-mesh, bands at 2 k-points): 5.8 min on 16 vCPUs (Intel Xeon).", "Our DFT code, r²SCAN single point (22 atoms, 36 k-points): 34 s on 4 vCPUs (Intel Xeon).", "Our DFT code, HSE06 single point with band energies (22 atoms, 3×3×3 k-mesh, bands at 2 k-points): 97 s on 16 vCPUs (AMD EPYC).", "Our DFT code, r²SCAN single point with band energies (22 atoms, 72 k-points, bands at 4 k-points): 18 s on 16 vCPUs (Intel Xeon).", "Our DFT code, r²SCAN DFPT Γ-point phonons, permittivity and Born charges with their ground state (22 atoms, 36 k-points, further k-points of its own for the field's response): 75 s on 16 vCPUs (AMD EPYC).", "pydefect, finite-size charge corrections, 24 runs: 2 to 4 s each on 4 vCPUs, summing to 57 s.", "Its runs, timed or not, include those on the perfect crystal, and the semilocal search for the defect's structures."]}}